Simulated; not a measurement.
{"formula": "LaNiSb2", "space_group": "P4/nmm", "property": "Raman spectrum", "method": {"name": "harmonic modes at Γ, from force constants by perturbation theory in r²SCAN", "program": "The DFT code, with our own scripts for the modes and their symmetries", "known_error": "In our tests on 8 metals, half of 23 measured Raman lines were met within 2.1%, but three were 13 to 15% off; none of those crystals had an imaginary mode at Γ."}, "notes": ["Only a few kinds of bond are examined in naming a mode's motion, so it may also stretch others.", "The lines' areas aren't calculated.", "A negative frequency is an imaginary one.", "The k-points can move a metal's low modes far: in our tests a denser mesh raised one by half in one metal, and made a large imaginary one real in another.", "Wavevectors q are in the reciprocal axes of the conventional cell.", "The values leave out spin–orbit coupling."], "caution": "Some of these results are doubtful; see the notes after them.", "values": {"lines_allowed_by_symmetry": 8, "strongest_line_cm-1": null, "strongest_line_percent_of_area": null, "strongest_line_efficiency_1e-9_per_cm_per_sr": null, "total_efficiency_1e-9_per_cm_per_sr": null, "lines": [{"frequency_cm-1": -37, "symmetry": "Eg", "kinetic_energy_and_motion": "Sb 47%, Ni 47%"}, {"frequency_cm-1": 74, "symmetry": "Eg", "kinetic_energy_and_motion": "Sb 61%, La 34%"}, {"frequency_cm-1": 102, "symmetry": "Eg", "kinetic_energy_and_motion": "La 58%, Sb 39%"}, {"frequency_cm-1": 109, "symmetry": "B1g", "kinetic_energy_and_motion": "Sb 100%"}, {"frequency_cm-1": 110, "symmetry": "A1g", "kinetic_energy_and_motion": "La 100%"}, {"frequency_cm-1": 135, "symmetry": "A1g", "kinetic_energy_and_motion": "Sb 100%"}, {"frequency_cm-1": 151, "symmetry": "B1g", "kinetic_energy_and_motion": "Ni 100%; stretches Ni–Sb"}, {"frequency_cm-1": 203, "symmetry": "Eg", "kinetic_energy_and_motion": "Sb 53%, Ni 45%; stretches Ni–Sb"}], "optical_modes_by_where_symmetry_allows_them": {"Raman": "2A1g + 2B1g + 4Eg", "infrared": "3A2u + 3Eu"}}, "structure": {"origin_choice": 2, "cell": {"a": 4.421, "c": 10.089}, "sites": [["La", "2c", 0.25, 0.25, 0.2426], ["Ni", "2a", 0.75, 0.25, 0], ["Sb", "2b", 0.75, 0.25, 0.5], ["Sb", "2c", 0.25, 0.25, 0.8765]], "relaxed_in": "r²SCAN", "starting_structure": "a calculated one from the Materials Project"}, "ground_state": {"method": "r²SCAN", "program": "dft", "energy_above_hull_meV_per_atom": 43, "magnetic_order": "none"}, "notes_on_the_results": {"notes": ["In r²SCAN the crystal has no gap, so any laser would be in resonance.", "An imaginary frequency means that in r²SCAN the crystal would distort along that vibration. Moving the atoms along the vibration at 37i cm⁻¹ would lower the space group to C2/m or P2_1/m, or further, depending on how its components are combined.", "Its harmonic spectrum, by frozen waves, has a mode of 49i cm⁻¹ at q = (1/4, 1/4, 1/4), so the crystal may distort at 0 K, and all of this is for the undistorted structure."]}, "run_times": {"this_property": ["r²SCAN DFPT Γ-point phonons with their ground state (8 atoms, 432 k-points): 5.5 min on 16 vCPUs (AMD EPYC)."]}}